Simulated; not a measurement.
{"formula": "FeSe2", "space_group": "Pa-3", "property": "point defect", "of": {"defect": "P on Se's site"}, "method": {"name": "DD-RSH-CAM supercell at one k-point, with the atoms held where r²SCAN left them after a search in PBEsol, and corrected for its size", "program": "VASP 6.6.1, with our DFT code for the band gap and the permittivities, and pydefect 0.10.1 for the correction", "known_error": "Four deep acceptors' levels were 0.4 to 1.2 eV deeper than measured."}, "notes": ["Those differ slightly, which adds to the error of any difference between the runs, and can by itself fail a check.", "Charges from +1 to −1 were calculated, in a supercell of 48 atoms whose images lie 10.0 Å apart. There, at one mean-value k-point, away from Γ, VASP relaxed eight defect structures with PBEsol, and then, with r²SCAN, the best at each charge that the defect held. A relaxation stops, often at its first step in the second functional, once it is predicted to gain under 4 meV more in the first or 8 meV in the second, and that gain is counted. One that runs out of steps may have up to 50 meV left. The size correction (after Kumagai and Oba) uses a static permittivity of 21, from our DFT code's perturbation theory with r²SCAN. That functional gives this crystal a direct gap of only 0.47 eV, so the permittivity is a rough one, from a coarse k-mesh that avoids the points of high symmetry.", "The remaining notes are on the crystal's structure and ground state.", "A real form can lie above another if it is made at high pressure or temperature. DFT can also misrank two forms, as r²SCAN puts rutile above anatase, and hcp Co above bcc."], "caution": "Some of these results are doubtful; see the notes after them.", "values": {"stable_charges": null, "transition_levels": null}, "structure": {"cell": {"a": 5.771}, "sites": [["Fe", "4a", 0, 0, 0], ["Se", "8c", 0.3775, 0.3775, 0.3775]], "relaxed_in": "r²SCAN", "starting_structure": "a calculated one from the Materials Project"}, "ground_state": {"method": "r²SCAN", "program": "our DFT code", "energy_above_hull_meV_per_atom": 52, "magnetic_order": "none"}, "notes_on_the_results": {"notes": ["VASP then ran DD-RSH-CAM on two of the defect's structures and on the perfect cell, with the atoms held. Those are the states that were stable in r²SCAN or might become so, and the hybrid hasn't tested any other charge. The valence-band top is the perfect cell's highest level, moved by r²SCAN's step from its k-point to the true top, and the gap of 1.7 eV is DD-RSH-CAM's by our DFT code. DD-RSH-CAM's share of exact exchange falls from 100% at short range to 6% at long range, which is the inverse of the crystal's electronic permittivity, and is half way between at 0.3 Å. Where a band edge is made of d levels whose shell isn't full, DD-RSH-CAM's gap can be far too wide: by 1 to 3 eV in the monoxides from MnO to NiO (Liu et al., 2020, J. Phys.: Condens. Matter 32, 015502). In our tests it is 0.7 eV too wide in TiO₂, whose shell is empty, and in LiCoO₂, whose cobalt has no moment, it is 6.5 eV where HSE06 gives 4.2.", "Its levels in DD-RSH-CAM aren't settled, since not every run finished soundly.", "Counting from the valence-band top, the study from r²SCAN's energies, in HSE06's gap of 1.6 eV, has (0/−1) at 1.49 eV. That puts (0/−1) 0.09 eV below HSE06's conduction-band bottom.", "These further numbers aren't settled. DD-RSH-CAM has only a state at a charge of −1, and so no level.", "The remaining notes are on the crystal's structure and ground state.", "Another structure of this formula, a measured one (COD 9017436) in space group Pnnm, lies 31 meV per atom below the crystal.", "In r²SCAN, a gap as narrow as this crystal's is often half the real one, or less."]}, "run_times": {"this_property": ["Our DFT code, r²SCAN DFPT permittivity and Born charges with their ground state (12 atoms, 250 k-points, further k-points of its own for the field's response): 43 s on 16 vCPUs (AMD EPYC).", "Our DFT code, RPA@r²SCAN dielectric matrix at one q-point with its ground state (12 atoms, 4 k-points, 802 empty bands, 150 eV screening cutoff): 19 s on 16 vCPUs (Intel Xeon).", "Our DFT code, DD-RSH-CAM single point (12 atoms, 5×5×5 k-mesh): 92 s on 16 vCPUs (Intel Xeon).", "Our DFT code, DD-RSH-CAM's screened stand-in single point with band energies (12 atoms, 5×5×5 k-mesh, bands at 1 k-point): 3.2 min on 16 vCPUs (Intel Xeon).", "Our DFT code, r²SCAN single point (12 atoms, 54 k-points): 8 s on 4 vCPUs (Intel Xeon).", "Our DFT code, HSE06 single point with band energies (12 atoms, 5×5×5 k-mesh, bands at 1 k-point): 2.2 min on 16 vCPUs (Intel Xeon).", "Our DFT code, r²SCAN single point with band energies (12 atoms, 5×5×5 k-mesh, bands at 4 k-points): 4 s on 4 vCPUs (AMD EPYC).", "Our DFT code, r²SCAN DFPT permittivity and Born charges with their ground state (12 atoms, 54 k-points): 4.0 min on 4 vCPUs (AMD EPYC).", "Our DFT code, r²SCAN DFPT Γ-point phonons with their ground state (12 atoms, 54 k-points): 12 min on 16 vCPUs (Intel Xeon).", "pydefect, finite-size charge corrections, 8 runs: 2 s each on 4 vCPUs (AMD EPYC), summing to 16 s.", "Its runs, timed or not, include those on the perfect crystal, and the semilocal search for the defect's structures."]}}